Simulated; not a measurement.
{"formula": "NiGe", "space_group": "Pnma", "property": "lattice thermal conductivity", "of": {"temperature_K": 300}, "method": {"name": "the phonons' Boltzmann equation with three-phonon, four-phonon and isotope scattering but none by electrons, and wave-like tunnelling between branches, on forces from r²SCAN", "program": "The DFT code, phono3py 4.13 and FourPhonon 1.3, with our own scripts for the force constants", "known_error": "In our test on six metals, against the lattice's part in published calculations that have the electrons' scattering, three came within 15% and three were about 2 to 4 times too high, and four carbides and nitrides that we checked for their high values were 4 to 9 times too high."}, "notes": ["The conductivity is a mean over directions, for the perfect lattice as it is at 0 K, whether or not that survives to this temperature.", "The force constants were fitted to the forces in 140 randomly displaced supercells, without the long-range forces of Born charges, which need a gap.", "In r²SCAN the crystal has no gap, or one of under 0.1 eV. Heat that electrons carry, which is most of a good metal's, is left out, and so is their scattering of phonons. In our test, InAs, InSb and black phosphorus, whose calculated gaps are under 0.1 eV, came within 13% of their measured conductivities. Cu, TiC and θ-TaN came within 15% of the lattice's part in published calculations that have that scattering, but W was 4 times as high. Al was about 2 to 3.5 times as high as published even without it.", "The strongest bonds set the cubic forces' share, which says little of a loosely held atom.", "The carriers' medians are weighted by the heat that each mode carries, and that of the free path needn't be the product of the other two. These medians follow whichever modes still carry the heat, so more scattering can raise them.", "Branches are counted from the lowest at each wavevector.", "The phonons' mesh has 1,215 wavevectors, and a listed mode's share of the heat is that of all its equivalent wavevectors together. The modes nearest Γ also stand for the longer waves that the mesh misses, so their shares, and those of the lowest frequencies, depend on the mesh.", "Tunnelling between branches is in the conductivity, and is left out of the shares of the heat and of the medians. Tunnelling isn't calculated again for any figure in grains, with one isotope or without four-phonon scattering.", "The grains' walls are taken to scatter every phonon.", "The heat capacity and the diffusivity too are the vibrations' alone.", "The supercells' electrons are smeared by 0.2 eV, which weakens any anomaly that comes from the Fermi surface.", "Wavevectors q are in the reciprocal axes of the conventional cell."], "structure": {"cell": {"a": 5.295, "b": 3.464, "c": 5.794}, "sites": [["Ni", "4c", 0.0053, 0.25, 0.1925], ["Ge", "4c", 0.1904, 0.25, 0.5869]], "relaxed_in": "r²SCAN", "starting_structure": "a measured one from the Crystallography Open Database"}, "values": {"conductivity_W_per_m_K": 7.1, "conductivity_by_axis_W_per_m_K": {"a": 8.4, "b": 6.3, "c": 6.5}, "isotopically_pure_conductivity_W_per_m_K": 7.3, "conductivity_in_100_nm_grains_W_per_m_K": 5.2, "lattice_thermal_diffusivity_mm2_per_s": 2.4, "isochoric_heat_capacity_MJ_per_m3_K": 2.9, "heat_carriers": {"median_free_path_nm": 17, "median_speed_km_per_s": 2.7, "median_lifetime_ps": 5.9, "percent_of_heat_capacity_that_carries_half_the_heat": 1.9}, "frequency_below_which_heat_is_carried_cm-1": {"50%": 78, "90%": 175}, "percent_of_heat_by_frequency_cm-1": {"0 to 40": 23, "40 to 60": 14, "60 to 80": 15, "80 to 100": 14, "100 to 120": 9, "120 to 140": 5, "140 to 160": 5, "160 to 180": 6, "180 to 200": 4, "over 200": 5}, "percent_of_heat_by_branch": {"1": 26, "2": 17, "3": 26, "4": 5, "5": 3, "6": 2, "7 to 24": 22}, "modes_that_carry_the_most_heat": [{"branch": 3, "at": "q = (0, 1/15, 0)", "equivalent_wavevectors": 2, "frequency_cm-1": 32, "speed_km_per_s": 4.9, "lifetime_ps": 72, "percent_of_heat": 2.9}, {"branch": 3, "at": "q = (1/9, 0, 0)", "equivalent_wavevectors": 2, "frequency_cm-1": 37, "speed_km_per_s": 5.2, "lifetime_ps": 52, "percent_of_heat": 2.6}, {"branch": 3, "at": "q = (0, 0, 1/9)", "equivalent_wavevectors": 2, "frequency_cm-1": 31, "speed_km_per_s": 4.8, "lifetime_ps": 68, "percent_of_heat": 2.6}, {"branch": 3, "at": "q = (0, 1/15, 1/9)", "equivalent_wavevectors": 4, "frequency_cm-1": 47, "speed_km_per_s": 5.1, "lifetime_ps": 26, "percent_of_heat": 2.0}, {"branch": 3, "at": "q = (1/9, 0, 1/9)", "equivalent_wavevectors": 4, "frequency_cm-1": 54, "speed_km_per_s": 5.5, "lifetime_ps": 16, "percent_of_heat": 1.5}, {"branch": 3, "at": "q = (1/9, 1/15, 1/9)", "equivalent_wavevectors": 8, "frequency_cm-1": 67, "speed_km_per_s": 5.5, "lifetime_ps": 9.0, "percent_of_heat": 1.5}, {"branch": 1, "at": "q = (0, 1/15, 1/9)", "equivalent_wavevectors": 4, "frequency_cm-1": 22, "speed_km_per_s": 2.4, "lifetime_ps": 78, "percent_of_heat": 1.3}, {"branch": 1, "at": "q = (1/9, 1/15, 1/9)", "equivalent_wavevectors": 8, "frequency_cm-1": 27, "speed_km_per_s": 2.7, "lifetime_ps": 31, "percent_of_heat": 1.3}], "heat_capacity_weighted_anharmonic_linewidth_percent_of_frequency": 1.3, "cubic_forces_at_classical_thermal_displacements_percent_of_harmonic": 20, "four_phonon_percent_of_heat_carrying_phonons_scattering": 6, "tunnelling_percent_of_conductivity": 3}, "ground_state": {"method": "r²SCAN", "program": "dft", "energy_above_hull_meV_per_atom": 0, "magnetic_order": "none"}, "notes_on_the_results": {"notes": ["The conductivity would be 7% higher without four-phonon scattering, and 1% lower in the relaxation-time approximation.", "Our own correction for the longest sound waves, which phono3py's mesh samples poorly, gives 10% of the conductivity.", "A separate calculation of its harmonic spectrum, by frozen waves, found no imaginary mode at its own wavevectors."]}, "run_times": {"this_property": ["Drawing of randomly displaced supercells: 1 s on 4 vCPUs (Intel Xeon).", "r²SCAN single point, 144 runs: from 16 s (24 atoms, 48 k-points) to 2.7 min (40 atoms, 56 k-points) on 16 vCPUs, summing to 1.8 h.", "phono3py and FourPhonon, phonon Boltzmann transport with three-phonon scattering and randomly sampled four-phonon processes, after a fit of force constants to given forces (8 atoms, 1,215 three-phonon q-points): 3.5 min on 16 vCPUs (AMD EPYC).", "Together these used 29 vCPU-hours."]}}